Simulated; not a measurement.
{"formula": "SiC", "space_group": "F-43m", "property": "a dopant's or impurity's charge states, levels and formation energy", "of": {"defect": "S on C's site"}, "series": ["Guests on C's site in SiC (F-43m)", "S on C's site in different crystals"], "results": {"r²SCAN": {"method": {"name": "r²SCAN supercell at one k-point, searched from several starting structures in PBEsol, corrected for its size, and set against HSE06's band edges, with the energies of the states that are stable or nearly so from a larger supercell of 144 atoms", "program": "VASP 6.6.1 for the supercells and the alignment of the band edges, and our DFT code for the host's permittivities, gap in HSE06 and competing phases, with our own scripts for the search, the relaxations and the size correction", "known_error": "As it's run here, against 16 measured levels of s and p elements on a site (12 in Si or Ge), this method was 0.09 eV off on average, or 7% of the gap (34% at worst), where guessing mid-gap is 31% off. That passed our mark. It gave no value for 2 more. The tests of the method as it's run here weren't blind: the calculation, and our rules for which values count, were refined after results on those cases had been seen, though nothing was fitted to them. Formation energies were checked only for 8 interstitial 3d metals in Si, and were 0.43 eV (16%) from measured ones on average, and mostly too low.", "formation_energies": "They are VASP's, all lowered by 0.07 eV, which is our DFT code's difference from it on single points at a charge of +2, each with its own elements. That is because VASP's PAW files here are lighter."}, "values": {"host_band_gap_in_HSE06_eV": 2.23, "stable_charges": [2, 1, 0], "further_charges_may_be_stable": true, "transition_levels": [{"charges": "+2/+1", "above_valence_band_eV": 2.01, "below_conduction_band_eV": 0.22}, {"charges": "+1/0", "above_valence_band_eV": null, "below_conduction_band_eV": null}], "formation_energy_with_fermi_level_at_valence_band_top_eV": {"+2": -0.83, "+1": 1.18, "0": null}, "formation_energy_with_fermi_level_in_mid_gap_eV": 1.4, "growth_for_these_energies": {"favours_the_defect": "most", "chemical_potentials_from_elements_at_0_K_eV": {"S": -1.14, "C": -0.59}, "in_equilibrium_with": ["elemental Si", "solid SiS₂ from the Materials Project"]}, "unpaired_electrons": {"+2": 0, "+1": 1}}, "bader_charges": {"method": "Bader's partition of r²SCAN's density in our DFT code, on VASP's structures and spins, in units of e. They are usually much smaller than formal charges.", "by_the_cell's_charge": {"+2": {"guest": -1.65, "atom_that_it_replaces": -2.89, "nearest_neighbours": [{"element": "Si", "count": 4, "mean_charge": 2.88, "in_the_perfect_crystal": 2.89}]}, "+1": {"guest": -1.64, "atom_that_it_replaces": -2.89, "nearest_neighbours": [{"element": "Si", "count": 4, "mean_charge": 2.85, "in_the_perfect_crystal": 2.89}]}}}, "second_code": {"method": "Our DFT code repeated the stable states in r²SCAN as single points on VASP's structures and spins, with its own PAW files and its own energies of the elements. It then searched each for a lower electronic state, with the spin free and the atoms held. The structures, the band edges, any change in a larger supercell and any hydrogen-like estimate are taken from the first calculation, so those aren't checked.", "levels_above_valence_band": {"(+2/+1)": {"VASP_eV": 2.01, "dft_eV": 2.02, "difference_as_percent_of_the_gap": 0.4}}, "formation_energy_from_the_elements_in_mid_gap": {"VASP_eV": 0.92, "dft_eV": 0.85, "difference_as_percent": -7.4}, "search_by_charge": {"+2": "It found no state more than 0.05 eV lower.", "+1": "It found no state more than 0.05 eV lower."}}}, "HSE06": {"method": {"name": "HSE06 supercell at one k-point, with the atoms relaxed from where r²SCAN left them after a search in PBEsol, and corrected for its size, with r²SCAN's changes of energy in a larger supercell of 144 atoms", "program": "Our DFT code, after the semilocal runs in VASP 6.6.1, with our own scripts for the search, the relaxations and the size correction", "known_error": "As it's run here, against 18 measured levels of s and p elements on a site (13 in Si or Ge), this method was 0.08 eV off on average, or 9% of the gap (36% at worst), and mostly too high, where guessing mid-gap is 32% off. That passed our mark. The tests of the method as it's run here weren't blind: the calculation, and our rules for which values count, were refined after results on those cases had been seen, though nothing was fitted to them."}, "values": {"host_band_gap_eV": 2.23, "stable_charges": [2, 1, 0], "further_charges_may_be_stable": true, "transition_levels": [{"charges": "+2/+1", "above_valence_band_eV": 1.91, "below_conduction_band_eV": 0.32, "doubt": "One of its states may have a widely spread carrier, so it is less sure"}, {"charges": "+1/0", "above_valence_band_eV": 2.21, "below_conduction_band_eV": 0.02, "doubt": "One of its states may have a widely spread carrier, so it is less sure"}]}}, "DD-RSH-CAM": {"method": {"name": "DD-RSH-CAM supercell at one k-point, with the atoms relaxed from where r²SCAN left them after a search in PBEsol, and corrected for its size, with r²SCAN's changes of energy in a larger supercell of 144 atoms", "program": "Our DFT code, after the semilocal runs in VASP 6.6.1, with our own scripts for the search, the relaxations and the size correction", "known_error": "As it's run here, against 16 measured levels of s and p elements on a site (13 in Si or Ge), this method was 0.10 eV off on average, or 10% of the gap (42% at worst), and mostly too high, where guessing mid-gap is 31% off. That passed our mark. It gave no value for 2 more. The tests of the method as it's run here weren't blind: the calculation, and our rules for which values count, were refined after results on those cases had been seen, though nothing was fitted to them."}, "values": {"stable_charges": null, "transition_levels": null}}}, "agreement": "The functionals r²SCAN and HSE06 agree that this defect can turn positive (a donor level), and that it is stable at a charge of +2, +1 and 0. A level counts here however deep it is, and needn't dope the crystal. Further charges may be stable in each. The defect has no settled list of charges in DD-RSH-CAM. The one level that can be compared is (+2/+1): r²SCAN and HSE06 put it 90% and 86% of the way up their gaps, and differ by 4% of the gap. Levels that aren't settled in r²SCAN and DD-RSH-CAM are left out of this comparison, and may differ more. These results aren't independent: the hybrids start from r²SCAN's structures and spins, or from each other's, and try no other charge, and r²SCAN takes HSE06's band edges.", "formation_energy_from_the_elements_in_mid_gap": {"about": "The guest comes from its element at 0 K, and any atom that it replaces returns to its own, so no compound limits their chemical potentials. The Fermi level is in the middle of HSE06's gap, and each method has its own lowest charge there. The elements have r²SCAN's structures and magnetic orders in each method, but for weak moments and moves worth under 0.05 eV, and any change that r²SCAN found in a larger supercell is added in each. Unless it's noted otherwise, the r²SCAN and rev-vdW-DF2 values are VASP's, shifted by our DFT code's difference from it on single points in r²SCAN. The HSE06 value comes from the same code and supercells as its levels, with no dispersion forces. The rev-vdW-DF2 value comes from single points in VASP on r²SCAN's structures and spins, at each charge within 0.5 eV of the lowest in r²SCAN. HSE06's and rev-vdW-DF2's formation energies haven't been checked against measurements.", "r²SCAN": {"program": "VASP, shifted towards our DFT code", "charge": 2, "energy_eV": 0.85}, "HSE06": {"program": "our DFT code", "charge": 2, "energy_eV": 0.89, "by_charge_with_fermi_level_at_valence_band_top_eV": {"+2": -1.34, "+1": 0.57, "0": 2.78}}, "rev-vdW-DF2": {"program": "VASP, shifted towards our DFT code", "charge": 2, "energy_eV": 0.96}, "agreement": {"on_the_sign": "they agree", "spread_eV": 0.11, "spread_as_percent_of_the_mean_size": 12}}, "explaining_quantities": {"about": "These are for the first supercell, and the charges that came out stable, except those whose energy is only an estimate. Each functional relaxes from the last one's structure, and stops once it's predicted to gain under 8 meV more (16 in r²SCAN, after its first step), so distances may be a few hundredths of an Å off its own minimum, or still the last one's. One k-point can split bonds that should be equal, by as much as 6% for a soft centre in a narrow gap, and so a splitting of that size doesn't show a real distortion. A guest's move off its site may be false too. Orbitals are Kohn–Sham ones at the supercell's one k-point, which misses the band edges, and count from that functional's own valence-band top with no correction for the cell's charge, so they aren't transition levels. The nearest atoms needn't all be bonded.", "host_band_edges_on_r²SCAN's_structure_with_the_mean_potentials_aligned": {"r²SCAN": {"valence_band_top_eV": 0.0, "conduction_band_bottom_eV": 1.72}, "HSE06": {"valence_band_top_eV": -0.49, "conduction_band_bottom_eV": 1.74}}, "host_static_permittivity_in_r²SCAN_principal_values": [9.9, 9.9, 9.9], "r²SCAN": {"moments_and_shares": "within VASP's atomic spheres", "nearest_atoms_of_the_replaced_atom_Å": {"Si": [1.89, 1.89, 1.89, 1.89]}, "by_charge": {"+2": {"no_atom_moved_in_this_functional": true, "nearest_atoms_Å": {"Si": [2.18, 2.18, 2.18, 2.18]}, "guest_off_its_site_Å": 0.0, "largest_move_of_a_host_atom_Å": 0.29, "the_cell's_moment_μB": 0, "highest_filled_orbital": {"eV": -0.27, "percent_on_the_guest": 1}, "lowest_empty_orbital": {"eV": 2.05, "percent_on_the_guest": 4}}, "+1": {"no_atom_moved_in_this_functional": true, "nearest_atoms_Å": {"Si": [2.19, 2.2, 2.2, 2.21]}, "guest_off_its_site_Å": 0.01, "largest_move_of_a_host_atom_Å": 0.32, "the_cell's_moment_μB": 1, "moment_on_the_guest_μB": 0.01, "highest_filled_orbital": {"eV": 1.87, "percent_on_the_guest": 5}, "lowest_empty_orbital": {"eV": 2.1, "percent_on_the_guest": 4}}}}, "HSE06": {"moments_and_shares": "Hirshfeld's and Voronoi's, in our DFT code", "nearest_atoms_of_the_replaced_atom_Å": {"Si": [1.89, 1.89, 1.89, 1.89]}, "by_charge": {"+2": {"no_atom_moved_in_this_functional": true, "nearest_atoms_Å": {"Si": [2.18, 2.18, 2.18, 2.18]}, "guest_off_its_site_Å": 0.0, "largest_move_of_a_host_atom_Å": 0.29, "the_cell's_moment_μB": 0, "highest_filled_orbital": {"eV": -0.28, "percent_on_the_guest": 1}, "lowest_empty_orbital": {"eV": 2.59, "percent_on_the_guest": 2}}, "+1": {"nearest_atoms_Å": {"Si": [2.19, 2.19, 2.2, 2.21]}, "guest_off_its_site_Å": 0.01, "largest_move_of_a_host_atom_Å": 0.32, "the_cell's_moment_μB": 1, "moment_on_the_guest_μB": 0.02, "highest_filled_orbital": {"eV": 2.16, "percent_on_the_guest": 2}, "lowest_empty_orbital": {"eV": 2.66, "percent_on_the_guest": 2}}, "0": {"no_atom_moved_in_this_functional": true, "nearest_atoms_Å": {"Si": [2.21, 2.21, 2.22, 2.23]}, "guest_off_its_site_Å": 0.01, "largest_move_of_a_host_atom_Å": 0.35, "the_cell's_moment_μB": 0, "highest_filled_orbital": {"eV": 2.21, "percent_on_the_guest": 2}, "lowest_empty_orbital": {"eV": 3.04, "percent_on_the_guest": 2}}}}, "DD-RSH-CAM": {"moments_and_shares": "Hirshfeld's and Voronoi's, in our DFT code", "nearest_atoms_of_the_replaced_atom_Å": {"Si": [1.89, 1.89, 1.89, 1.89]}, "by_charge": {"+2": {"is_settled": false, "no_atom_moved_in_this_functional": true, "nearest_atoms_Å": {"Si": [2.18, 2.18, 2.18, 2.18]}, "guest_off_its_site_Å": 0.0, "largest_move_of_a_host_atom_Å": 0.29, "the_cell's_moment_μB": 0, "highest_filled_orbital": {"eV": -0.29, "percent_on_the_guest": 1}, "lowest_empty_orbital": {"eV": 2.82, "percent_on_the_guest": 2}}, "+1": {"is_settled": false, "nearest_atoms_Å": {"Si": [2.19, 2.19, 2.19, 2.2]}, "guest_off_its_site_Å": 0.01, "largest_move_of_a_host_atom_Å": 0.32, "the_cell's_moment_μB": 1, "moment_on_the_guest_μB": 0.02, "highest_filled_orbital": {"eV": 2.09, "percent_on_the_guest": 2}, "lowest_empty_orbital": {"eV": 2.89, "percent_on_the_guest": 2}}, "0": {"is_settled": false, "no_atom_moved_in_this_functional": true, "nearest_atoms_Å": {"Si": [2.21, 2.21, 2.22, 2.23]}, "guest_off_its_site_Å": 0.01, "largest_move_of_a_host_atom_Å": 0.35, "the_cell's_moment_μB": 0, "highest_filled_orbital": {"eV": 2.14, "percent_on_the_guest": 2}, "lowest_empty_orbital": {"eV": 3.28, "percent_on_the_guest": 2}}}}}, "structure": {"host": {"relaxed_in": "r²SCAN", "relaxed_by": "our DFT code", "cell": {"a": 4.357}, "sites": [["Si", "4a", 0, 0, 0], ["C", "4c", 0.25, 0.25, 0.25]], "starting_structure": "a measured one from the Crystallography Open Database"}, "defect_in_r²SCAN": {"supercell_vectors_Å": [[0.0, -4.357, 8.713], [8.713, 0.0, 4.357], [-4.357, 8.713, 0.0]], "the_16_nearest_atoms_from_the_guest_by_charge_Å": {"+2": [["Si", -1.26, -1.26, -1.26], ["Si", 1.26, 1.26, -1.26], ["Si", 1.26, -1.26, 1.26], ["Si", -1.26, 1.26, 1.26], ["C", -2.2, -2.2, 0.01], ["C", 2.2, -0.01, -2.2], ["C", 0.01, 2.2, 2.2], ["C", -2.2, 0.0, 2.2], ["C", -0.01, -2.2, 2.2], ["C", 0.0, -2.2, -2.2], ["C", 2.2, 0.01, 2.2], ["C", 2.21, 2.2, 0.0], ["C", 2.2, -2.2, -0.01], ["C", -2.2, 2.2, -0.01], ["C", -0.01, 2.2, -2.2], ["C", -2.2, 0.01, -2.2]], "+1": [["Si", 1.26, 1.27, -1.27], ["Si", 1.27, -1.27, 1.27], ["Si", -1.27, 1.28, 1.27], ["Si", -1.28, -1.27, -1.27], ["C", 2.2, -2.2, -0.01], ["C", 2.19, 0.0, -2.21], ["C", 2.2, 0.01, 2.2], ["C", 2.2, 2.2, 0.0], ["C", -0.02, -2.2, 2.21], ["C", 0.01, 2.21, 2.2], ["C", 0.0, -2.21, -2.2], ["C", -2.21, 0.0, 2.21], ["C", -2.21, -2.2, 0.01], ["C", -0.01, 2.21, -2.21], ["C", -2.21, 2.21, -0.01], ["C", -2.21, 0.01, -2.21]]}}}, "notes": {"on all the methods": ["Charges from +2 to 0 were calculated, in a supercell of 72 atoms whose images lie 9.7 Å apart. There, at one mean-value k-point, away from Γ, VASP relaxed 21 defect structures with PBEsol, and then, with r²SCAN, the best at each charge that the defect held. A relaxation stops, often at its first step in the second functional, once it is predicted to gain under 4 meV more in the first or 8 meV in the second (16 after its first step), and that gain is counted. One that runs out of steps may have up to 50 meV left. The size correction (after Kumagai and Oba) uses a static permittivity of 9.9. Of the structures in PBEsol, 12 began from random distortions, at charges of +2, +1 and 0. Where PBEsol left other forms near the best there, the lowest few were relaxed in r²SCAN too. That stage found no clearly lower state that is counted.", "Every value leaves out spin–orbit coupling, which in r²SCAN hardly changes the host's gap.", "The host was relaxed with its symmetry kept. On a coarser k-mesh that both codes took, VASP's gap with the supercell's PAW files differs from our DFT code's in HSE06 by +0.004 eV (+0.2%), and in DD-RSH-CAM by +0.025 eV (+1.0%).", "DD-RSH-CAM's share of exact exchange comes from the electronic permittivity in r²SCAN, and wasn't made self-consistent. Fitted to the screening in the random-phase approximation on r²SCAN's bands, its inverse range is 1.45 Å⁻¹.", "The search can still miss a lower structure. In 91 settled defects of a random sample, twelve further random starting structures at each charge that they held lowered the least energy at some Fermi level by over 0.1 eV in 11, in r²SCAN's first supercell. The median of those falls was 0.4 eV (17% of the gap), and the largest 1.9 eV. Counting unstable charges too, 27 of 424 states fell by over 0.1 eV. This record's values include no such further random structures.", "To scale any error here, 0.1 eV is 4.5% of this crystal's gap in HSE06. The tests and other runs of ours that the methods' notes cite mostly used earlier builds of the programs."], "on r²SCAN": ["Aligned by the mean electrostatic potential, HSE06's valence-band top lies 0.49 eV below r²SCAN's, and its conduction-band bottom 0.01 eV above r²SCAN's, whose gap is 1.72 eV with the supercell's settings. Unless it is said below, a deep level stays put while those edges move, so its depth changes by that edge's shift.", "With r²SCAN, VASP also relaxed the states that are stable or nearly so in a larger supercell, of 144 atoms whose images lie 12.7 Å apart, and corrected them likewise. That changed their energies by −0.05 eV at +2, −0.03 eV at +1 and −0.09 eV at 0. The results include those changes, while the structures and the relaxation that follows a capture are the first cell's. Any other charge takes the change of the nearest one that was repeated. Counting from the valence-band top, the first cell alone gave (+2/+1) at 1.99 eV; (+1/0) not settled.", "The level (+1/0) isn't given: a further electron may well be held like the one before it, but this method can't show how deeply. It isn't known whether the defect can turn negative. At a charge of +1 the electron has a wide orbital made of the band's own states, so that electron's energy is counted from the conduction-band bottom, and moves with it from r²SCAN to HSE06.", "At a charge of +2, it has 4 Si at 2.18 Å, where C had 4 Si at 1.89 Å. At a charge of +1, with one unpaired electron and 33% of the atoms' spin on four Si, one S and one C, it has 4 Si at 2.20 Å, where C had 4 Si at 1.89 Å.", "The following capture's numbers are only for information, and aren't settled, since a carrier has a wide orbital, which so small a cell confines. At a charge of +1 the defect can capture a hole from the valence-band top, which frees 2.01 eV. The atoms then move, by 0.3 amu^½ Å in mass-weighted distance, and give 0.14 eV to phonons, so the emission peaks at 1.88 eV. Of that relaxation, 0.07 eV is the correction for the cell's size, mostly for the ions' polarisation beyond it. The motion and its forces are only those within the cell. They relax too little within the cell for the phonons' energy to be told from noise, but by a classical estimate the band is 0.20 eV wide at half its height at 300 K. As it came, that energy is 78 meV, for a Huang–Rhys factor of 1.7, which is only for information. The two states' parabolas cross 6.5 eV up, which is the classical barrier to capture without light. Any error in HSE06's gap passes into these energies.", "These further numbers aren't settled. By r²SCAN's own states, at +2, +1 and 0, (+1/0) lies 0.07 eV inside the conduction band. A carrier in a wide orbital is counted from its band edge there, and moves with it from r²SCAN to HSE06. The energy of so spread an electron depends on the cell. At its one k-point, the perfect crystal's lowest empty level lies 0.70 eV above the conduction-band bottom.", "These numbers aren't settled, and are only for information. With the Fermi level at the valence-band top, the formation energy came out at 3.37 eV or less at a charge of 0. A bound isn't a run's energy, but that of the next charge with a weakly bound carrier added.", "With the Fermi level less than 0.42 eV above the valence-band top its energy is below zero, so it would form until it had pushed the Fermi level back.", "The supercell's shape and volume were held, and the strain around this S reaches its images, so the formation energies may be too high or too low.", "The chemical potentials rest on energies at 0 K in r²SCAN, by our DFT code, of the elements, the host and any competing phases, each relaxed within its symmetry and searched for lower magnetic states in small cells. Those phases were picked from lists of known and predicted crystals by earlier calculations and learned potentials' estimates, so one may have been missed. Unmeasured cells that seem to be only the host with a little of the guest weren't counted.", "Only the nearest neighbours are listed, so longer bonds may be left out."], "on HSE06": ["Our DFT code then relaxed the perfect cell and three of the defect's structures in HSE06, on the same lattice. The perfect cell's atoms hardly moved. The valence-band top is the perfect cell's highest level, moved by HSE06's step from its k-point to the true top, and the gap of 2.2 eV is HSE06's by our DFT code.", "A carrier is widely spread in the hybrid. Such an electron's level is less sure.", "At each structure's end our DFT code searched for a lower electronic state, with the net spin free. The atoms were held in that search, so it can miss a state that is lower only once they have moved. For the states that count it found none more than 0.03 eV lower.", "With r²SCAN, VASP also relaxed the states that are stable or nearly so in a larger supercell, of 144 atoms whose images lie 12.7 Å apart, and corrected them likewise. That changed their energies by −0.05 eV at +2, −0.03 eV at +1 and −0.09 eV at 0. HSE06 wasn't run in that cell, and its energies at those charges are given the same changes. Any other charge takes the change of the nearest one that was repeated.", "As the Fermi level rises through the gap, the defect's charge goes from +2 to +1, then 0. (+2/+1) lies 1.91 eV above the valence-band top and 0.32 eV below the conduction-band bottom. (+1/0) lies 2.21 eV above the valence-band top and 0.02 eV below the conduction-band bottom. No negative state was found to be stable in the gap.", "Counting from the valence-band top, the study from r²SCAN's energies, in the same gap, has (+2/+1) at 2.01 eV; (+1/0) not settled.", "At a charge of +2, it has 4 Si at 2.18 Å, where C had 4 Si at 1.89 Å. At a charge of +1, with one unpaired electron, it has 4 Si at 2.19 Å, where C had 4 Si at 1.89 Å. At a charge of 0, it has 4 Si at 2.22 Å, where C had 4 Si at 1.89 Å.", "The defect's own relaxation in HSE06 gained 0.00 eV at +2, 0.00 eV at +1 and 0.00 eV at 0. At a charge of +1 and 0 a carrier has a wide orbital, which in so small a cell gains up to 0.18 eV too much by exchange with itself, so it may be bound that much less.", "The following capture's numbers are only for information, and aren't settled, since a carrier has a wide orbital, which so small a cell confines. At a charge of +1 the defect can capture a hole from the valence-band top, which frees 1.91 eV. The atoms then move, by 0.3 amu^½ Å in mass-weighted distance, and give 0.12 eV to phonons, so the emission peaks at 1.80 eV. Of that relaxation, 0.06 eV is the correction for the cell's size, mostly for the ions' polarisation beyond it. The motion and its forces are only those within the cell. They relax too little within the cell for the phonons' energy to be told from noise, but by a classical estimate the band is 0.18 eV wide at half its height at 300 K. As it came, that energy is 78 meV, for a Huang–Rhys factor of 1.5, which is only for information. The two states' parabolas cross 7.0 eV up, which is the classical barrier to capture without light. Any error in HSE06's gap passes into these energies.", "No run was made at a negative charge, since the search stops where PBEsol shows no level of the defect's own for more electrons, so such a state isn't ruled out.", "Only the nearest neighbours are listed, so longer bonds may be left out."], "on DD-RSH-CAM": ["Our DFT code then relaxed the perfect cell and three of the defect's structures in DD-RSH-CAM, on the same lattice. The perfect cell's atoms hardly moved. The valence-band top is the perfect cell's highest level, moved by DD-RSH-CAM's step from its k-point to the true top, and the gap of 2.4 eV is DD-RSH-CAM's by our DFT code. DD-RSH-CAM's share of exact exchange falls from 100% at short range to 15% at long range, which is the inverse of the crystal's electronic permittivity, and is half way between at 0.3 Å.", "At each structure's end our DFT code searched for a lower electronic state, with the net spin free. The atoms were held in that search, so it can miss a state that is lower only once they have moved. For the states that count it found none more than 0.03 eV lower.", "With r²SCAN, VASP also relaxed the states that are stable or nearly so in a larger supercell, of 144 atoms whose images lie 12.7 Å apart, and corrected them likewise. That changed their energies by −0.05 eV at +2, −0.03 eV at +1 and −0.09 eV at 0. DD-RSH-CAM wasn't run in that cell, and its energies at those charges are given the same changes. Any other charge takes the change of the nearest one that was repeated.", "Its levels in DD-RSH-CAM aren't settled, since at a charge of +1 and 0 a carrier has a wide orbital, which in so small a cell gains up to 0.3 eV too much by exchange with itself.", "Counting from the valence-band top, the study from r²SCAN's energies, in HSE06's gap of 2.2 eV, has (+2/+1) at 2.01 eV; (+1/0) not settled. That puts (+2/+1) 0.22 eV below HSE06's conduction-band bottom.", "These further numbers aren't settled. By DD-RSH-CAM's own states, at +2, +1 and 0, (+2/+1) lies 0.45 eV below the conduction-band bottom, and (+1/0) lies 0.15 eV below the conduction-band bottom. The energy of so spread an electron depends on the cell. At its one k-point, the perfect crystal's lowest empty level lies 0.74 eV above the conduction-band bottom, and the electron gains up to 0.31 eV by exchange with itself."]}, "run_times": ["HSE06 single point, with a search for lower states, in our DFT code (72 atoms): 85 s on 8 vCPUs (AMD EPYC).", "HSE06 relaxation, with a search for lower states, in our DFT code (72 atoms): 34 s on 8 vCPUs (AMD EPYC).", "HSE06 band edges of the host in our DFT code (2 atoms): 5 s on 16 vCPUs (AMD EPYC).", "HSE06 relaxation, with a search for lower states, in our DFT code, 3 runs (72 atoms): 17 to 19 s each on one H200.", "DD-RSH-CAM single point, with a search for lower states, in our DFT code (72 atoms): 107 s on 8 vCPUs (AMD EPYC).", "DD-RSH-CAM relaxation, with a search for lower states, in our DFT code (72 atoms): 48 s on 8 vCPUs (AMD EPYC).", "DD-RSH-CAM band edges of the host in our DFT code (2 atoms): 7 s on 16 vCPUs (AMD EPYC).", "DD-RSH-CAM relaxation, with a search for lower states, in our DFT code, 3 runs (72 atoms): 23 to 37 s each on one H200.", "HSE06 single point, with a search for lower states, in our DFT code (72 atoms): 11 s on one H200.", "HSE06 single point of a reference in our DFT code, 2 runs (4 to 32 atoms): 16 to 67 s each on 8 vCPUs (AMD EPYC).", "r²SCAN single point, with a search for lower states, in our DFT code, 3 runs (72 atoms): 16 to 36 s each on 8 vCPUs (AMD EPYC).", "r²SCAN single point of a reference in our DFT code, 2 runs (4 to 32 atoms): 4 to 6 s each on 8 vCPUs (AMD EPYC)."]}